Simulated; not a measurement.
{"formula": "AgC3N2H6S", "space_group": "P-1", "property": "point defect", "of": {"defect": "N vacancy", "site": ["N", "2i", 0.2424, 0.6766, 0.6912]}, "method": {"name": "r²SCAN+rVV10 supercell at one k-point, searched from several starting structures in PBEsol, corrected for its size, and set against HSE06's band edges", "program": "VASP 6.6.1, with our DFT code for the band edges and the permittivity, and pydefect 0.10.1 for the correction", "known_error": "Seven anion vacancies' levels were 0.6 eV from measured ones on average; formation energies were 0.5 eV off for Schottky and Frenkel pairs, nearly all in halides, and a like calculation of neutral oxygen vacancies was 0.8 eV off."}, "notes": ["Charges from +3 to −1 were calculated, in a supercell of 104 atoms whose images lie 9.8 Å apart. There, at one mean-value k-point, away from Γ, VASP relaxed 15 defect structures with PBEsol, and then, with r²SCAN+rVV10, the best at each charge that the defect held. A relaxation stops, often at its first step in the second functional, once it is predicted to gain under 4 meV more in the first or 8 meV in the second, and that gain is counted. One that runs out of steps may have up to 50 meV left. The size correction (after Kumagai and Oba) uses a static permittivity of 3.7 to 5.5 by axis. Of two sites it is on the one that is lowest at a charge of +1, by 0.23 eV in PBEsol. Its other charges were started only there, and on another site its levels may differ.", "Only the nearest neighbours are listed, so longer bonds may be left out.", "The remaining notes are on the crystal's structure and ground state.", "r²SCAN+rVV10 puts Cu's and Ag's filled d levels too high, so such a compound's gap is typically 0.6 to 1.1 eV too narrow, and can close."], "caution": "Some of these results are doubtful; see the notes after them.", "values": {"stable_charges": null, "transition_levels": null, "formation_energy_with_fermi_level_at_valence_band_top_eV": null, "formation_energy_with_fermi_level_in_mid_gap_eV": null}, "structure": {"cell": {"a": 5.909, "b": 6.994, "c": 7.371, "alpha": 73.72, "beta": 70.31, "gamma": 81.85}, "sites": [["Ag", "2i", 0.0287, 0.1491, 0.1051], ["C", "2i", 0.3915, 0.7541, 0.1337], ["C", "2i", 0.4621, 0.0629, 0.4116], ["C", "2i", 0.4997, 0.7169, 0.6337], ["N", "2i", 0.2424, 0.6766, 0.6912], ["N", "2i", 0.3988, 0.2592, 0.9345], ["H", "2i", 0.1904, 0.7002, 0.5679], ["H", "2i", 0.2215, 0.5295, 0.7613], ["H", "2i", 0.2708, 0.0466, 0.4383], ["H", "2i", 0.3956, 0.3421, 0.4953], ["H", "2i", 0.4381, 0.9907, 0.7216], ["H", "2i", 0.4358, 0.3632, 0.242], ["S", "2i", 0.0977, 0.7668, 0.2354]], "relaxed_in": "r²SCAN+rVV10", "starting_structure": "a measured one from the Crystallography Open Database"}, "ground_state": {"method": "r²SCAN+rVV10", "program": "our DFT code", "energy_above_hull_meV_per_atom": 168, "magnetic_order": "none"}, "notes_on_the_results": {"notes": ["The band edges are HSE06's, by our DFT code, 4.4 eV apart. Aligned by the mean electrostatic potential, HSE06's valence-band top lies 0.56 eV below r²SCAN+rVV10's, and its conduction-band bottom 0.43 eV above r²SCAN+rVV10's, whose gap is 3.42 eV with the supercell's settings. Unless it is said below, a deep level stays put while those edges move, so its depth changes by that edge's shift.", "The defect's levels aren't settled, since at a charge of +3 and +2 the whole cell rearranged. Started from the same rearrangement, the perfect supercell gains nothing that matters in PBEsol, so the rearrangement is the defect's own, and reaches too far for this cell.", "The study goes on without counting those runs of the defect, so none of the numbers below is settled. That leaves no calculated state at a charge of +3 and +2, though one there may be stable. It may lie far lower, so any formation energy below may be far too high, and any charge beyond those that were calculated is a guess. As the Fermi level rises through the gap, the defect's charge goes from +1 to −1. (+1/−1) lies 1.57 eV above the valence-band top and 2.85 eV below the conduction-band bottom. It takes more than one electron at once (negative U), and there the charge 0 lies 0.23 eV higher.", "At a charge of +1, one H atom nearby moves 1.3 Å, into the empty site, and then has 1 C at 1.10 Å, while 2 other H atoms move 0.7 to 1.2 Å, and 4 atoms have between them formed 1 C–H bond of 1.10 Å and 1 H–S bond of 1.36 Å. At a charge of −1, one Ag atom nearby moves 1.8 Å towards the site, and then has 1 H at 1.82 Å, and one C and one H have formed a bond of 1.09 Å.", "Formation energy, not settled: 1.44 eV with the Fermi level in mid-gap (0.52 eV at the valence-band top and −0.76 eV at the conduction-band bottom), with a chemical potential, counted from the element at 0 K, of −0.13 eV for N, in equilibrium with elemental Ag, elemental C, solid Ag₂S from the Materials Project, solid C₃H₆N₆ and solid (NH₄)₂S from OQMD. By these energies the crystal can't form from H₂ and N₂ at 1000 K and 1 bar (−0.71 eV for H and −1.03 eV for N), so, of the growths that its competing phases allow, the one that needs the least of those gases is taken, whether or not it is the best. Where the energy is below zero, the defect would form until it had moved the Fermi level. These energies put the crystal 168 meV per atom above its competing phases of other formulas, so it is taken as level with them, which narrows the chemical potentials' range or fixes them.", "At a charge of +1 the defect can capture an electron from the conduction-band bottom, which frees 2.62 eV. Its luminescence isn't settled, since its levels aren't, so these numbers are only for information. The atoms then rearrange, by 22.2 amu^½ Å in mass-weighted distance, and give 1.77 eV to phonons, so the emission peaks at 0.85 eV. Of that relaxation, 0.15 eV is the correction for the cell's size, mostly for the ions' polarisation beyond it. The motion and its forces are only those within the cell. An atom moves by 1.5 Å or more, so that distance is too long if a like site lies nearer. By the forces that set off that motion, the phonons' mean energy is 78 meV, and so the Huang–Rhys factor is 23. That makes the band 0.87 eV wide at half its height in the cold, and 0.92 eV at 300 K. The two states' parabolas cross 0.10 eV up, which is the classical barrier to capture without light. Any error in HSE06's gap passes into these energies. This capture is at the level (+1/0), 1.80 eV above the valence-band top and 2.62 eV below the conduction-band bottom. That isn't among the levels above, since the state at a charge of 0 misses being stable by 0.23 eV where it comes nearest. In that state, with one unpaired electron and 59% of the atoms' spin on two Ag and one H, one H atom nearby moves 1.9 Å, into the empty site, and then has 2 Ag at 1.75 to 1.78 Å, while one other H atom moves 1.3 Å, and one C and one H have formed a bond of 1.10 Å.", "At a charge of +3, +2 and +1 at least one starting structure didn't settle, or rearranged the whole cell, and is left out.", "The remaining notes are on the crystal's structure and ground state.", "Its volume ends 6% smaller than in the measured structure from which it began. The calculation leaves out thermal and zero-point expansion."]}, "run_times": {"this_property": ["Our DFT code, r²SCAN single point (26 atoms, 36 k-points): 14 s on 4 vCPUs (AMD EPYC).", "Our DFT code, r²SCAN single point (26 atoms, 175 k-points): 17 s on 16 vCPUs (AMD EPYC).", "Our DFT code, r²SCAN single point with band energies, 2 runs (26 atoms, 36 k-points): 8 s (bands at 156 k-points) and 10 s (bands at 59 k-points) on 16 vCPUs (AMD EPYC).", "Our DFT code, HSE06 single point with band energies (26 atoms, 24 k-points, bands at 2 k-points): 87 s on 16 vCPUs (AMD EPYC).", "Our DFT code, r²SCAN single point with band energies (26 atoms, 75 k-points, bands at 4 k-points): 8 s on 16 vCPUs (AMD EPYC).", "Our DFT code, r²SCAN DFPT Γ-point phonons, permittivity and Born charges with their ground state (26 atoms, 36 k-points, further k-points of its own for the field's response): 53 s on 16 vCPUs (AMD EPYC).", "pydefect, finite-size charge corrections, 19 runs: 2 to 3 s each on 4 vCPUs, summing to 48 s.", "Its runs, timed or not, include those on the perfect crystal, and any on an element, but not those behind its hull of competing phases."]}}